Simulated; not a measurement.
{"series": "Dopants on 1.56% of the Te sites of CdTe (2.3×10²⁰ cm⁻³)", "what_changes": "the dopant", "about": "These values are gathered from the members' own records, and the series may have further members that aren't given here. A pair of members is compared in the methods that have both. The methods disagree on it if two put it in opposite orders, each by more than any stated margin, and it's otherwise too close to tell if one is within that margin. Signs are counted likewise. A percentage is null where the mean size is within the margin. Agreement between methods doesn't show that they're right.", "quantities": [{"quantity": "free electrons for each dopant, with holes negative", "methods_and_checks": ["Plane-wave PAW calculations in VASP 6.6.1 (our patched build) of ordered supercells with the undoped lattice, on r²SCAN's structures (with rVV10 in a layered host), with no spin–orbit coupling. Our own script unfolds their bands onto the host's."], "members": [{"member": "N", "r²SCAN": -1.0, "TASK": -1.0, "LAK": -1.0}, {"member": "P", "r²SCAN": -1.0, "TASK": -1.0, "LAK": -1.0}, {"member": "Cl", "r²SCAN": 1.0, "TASK": 1.0, "LAK": 1.0}, {"member": "As", "r²SCAN": -1.0, "TASK": -1.0, "LAK": -1.0}, {"member": "Br", "r²SCAN": 1.0, "TASK": 1.0, "LAK": 1.0}, {"member": "Sb", "note": "In r²SCAN, TASK and LAK its carriers are neither clearly free nor clearly bound. In r²SCAN, TASK and LAK a band edge isn't well defined."}, {"member": "I", "r²SCAN": 1.0, "TASK": 1.0, "LAK": 1.0}], "agreement": {"margin": 0.15, "all methods": {"on_each_member's_sign": {"agree": 6, "disagree": 0}, "on_each_pair's_order": {"agree": 9, "disagree": 0, "too_close_to_tell": 6}}, "TASK against r²SCAN": {"on_each_member's_sign": {"agree": 6, "disagree": 0}, "on_each_pair's_order": {"agree": 9, "disagree": 0, "too_close_to_tell": 6}, "mean_difference": 0.0, "mean_absolute_difference_as_percent_of_the_mean_size": 0.0, "mean_absolute_difference_in_changes_between_members_as_percent_of_their_mean_size": 0.0}, "LAK against r²SCAN": {"on_each_member's_sign": {"agree": 6, "disagree": 0}, "on_each_pair's_order": {"agree": 9, "disagree": 0, "too_close_to_tell": 6}, "mean_difference": 0.0, "mean_absolute_difference_as_percent_of_the_mean_size": 0.0, "mean_absolute_difference_in_changes_between_members_as_percent_of_their_mean_size": 0.0}}}, {"quantity": "the change in the gap between the host's band edges, at the undoped lattice, in eV", "methods_and_checks": ["Plane-wave PAW calculations in VASP 6.6.1 (our patched build) of ordered supercells with the undoped lattice, on r²SCAN's structures (with rVV10 in a layered host), with no spin–orbit coupling. Our own script unfolds their bands onto the host's. None of these functionals has the carriers' dynamical screening, which narrows a real doped crystal's gap, and only the hybrid has part of their exchange. The gap's narrowing by carriers missed our check: for Si in β-Ga₂O₃ and Zn in GaAs, HSE06 gave only about 12% of that inferred from measurements, and the meta-GGAs about 5%. For 11 isovalent dopants in tetrahedral hosts and In₂O₃, HSE06's change of gap, with the lattice free, always had the measured sign, and a median error of 0.02 eV, or 18% (15 to 34% in the meta-GGAs). It missed our check on the differences between one host's dopants. The array's shape matters. For 147 dopants in two shapes of cell, scaled to one concentration, r²SCAN's change of gap differed by a median of 0.012 eV (28% of it), and for one in ten by over 0.04 eV, or more than its own size. The edges are the host's own, at Γ and at Γ, and each is the mean of any states that the dopant splits, at one k-point of the cell. Its own states, a split-off one or another valley may lie further into the gap."], "members": [{"member": "N", "r²SCAN": -0.124, "TASK": -0.152, "LAK": -0.136}, {"member": "P", "r²SCAN": -0.022, "TASK": -0.024, "LAK": -0.022}, {"member": "Cl", "r²SCAN": -0.057, "TASK": -0.06, "LAK": -0.069}, {"member": "As", "r²SCAN": -0.043, "TASK": -0.05, "LAK": -0.044}, {"member": "Br", "r²SCAN": -0.037, "TASK": -0.041, "LAK": -0.043}, {"member": "Sb", "note": "In r²SCAN, TASK and LAK its carriers are neither clearly free nor clearly bound. In r²SCAN, TASK and LAK a band edge isn't well defined."}, {"member": "I", "r²SCAN": -0.007, "TASK": -0.015, "LAK": -0.008}], "agreement": {"margin": 0.01, "all methods": {"on_each_member's_sign": {"agree": 5, "disagree": 0, "too_close_to_tell": 1}, "on_each_pair's_order": {"agree": 12, "disagree": 0, "too_close_to_tell": 3}}, "TASK against r²SCAN": {"on_each_member's_sign": {"agree": 5, "disagree": 0, "too_close_to_tell": 1}, "on_each_pair's_order": {"agree": 12, "disagree": 0, "too_close_to_tell": 3}, "mean_difference": -0.00867, "mean_absolute_difference_as_percent_of_the_mean_size": 17.9, "mean_absolute_difference_in_changes_between_members_as_percent_of_their_mean_size": 21.3}, "LAK against r²SCAN": {"on_each_member's_sign": {"agree": 5, "disagree": 0, "too_close_to_tell": 1}, "on_each_pair's_order": {"agree": 14, "disagree": 0, "too_close_to_tell": 1}, "mean_difference": -0.00533, "mean_absolute_difference_as_percent_of_the_mean_size": 11.0, "mean_absolute_difference_in_changes_between_members_as_percent_of_their_mean_size": 14.1}}}, {"quantity": "the change in the gap once the lattice is free, in eV", "methods_and_checks": ["Plane-wave PAW calculations in VASP 6.6.1 (our patched build) of ordered supercells with the undoped lattice, on r²SCAN's structures (with rVV10 in a layered host), with no spin–orbit coupling. Our own script unfolds their bands onto the host's. None of these functionals has the carriers' dynamical screening, which narrows a real doped crystal's gap, and only the hybrid has part of their exchange. The gap's narrowing by carriers missed our check: for Si in β-Ga₂O₃ and Zn in GaAs, HSE06 gave only about 12% of that inferred from measurements, and the meta-GGAs about 5%. For 11 isovalent dopants in tetrahedral hosts and In₂O₃, HSE06's change of gap, with the lattice free, always had the measured sign, and a median error of 0.02 eV, or 18% (15 to 34% in the meta-GGAs). It missed our check on the differences between one host's dopants. The array's shape matters. For 147 dopants in two shapes of cell, scaled to one concentration, r²SCAN's change of gap differed by a median of 0.012 eV (28% of it), and for one in ten by over 0.04 eV, or more than its own size. The edges are the host's own, at Γ and at Γ, and each is the mean of any states that the dopant splits, at one k-point of the cell. Its own states, a split-off one or another valley may lie further into the gap. To that is added the undoped host's change of gap, in r²SCAN, under the strain that would free the doped cell."], "members": [{"member": "N", "r²SCAN": -0.085, "TASK": -0.113, "LAK": -0.097}, {"member": "P", "r²SCAN": -0.005, "TASK": -0.007, "LAK": -0.004}, {"member": "Cl", "r²SCAN": -0.061, "TASK": -0.064, "LAK": -0.073}, {"member": "As", "r²SCAN": -0.031, "TASK": -0.038, "LAK": -0.032}, {"member": "Br", "r²SCAN": -0.046, "TASK": -0.051, "LAK": -0.052}, {"member": "Sb", "note": "In r²SCAN, TASK and LAK its carriers are neither clearly free nor clearly bound. In r²SCAN, TASK and LAK a band edge isn't well defined."}, {"member": "I", "r²SCAN": -0.024, "TASK": -0.033, "LAK": -0.025}], "agreement": {"margin": 0.01, "all methods": {"on_each_member's_sign": {"agree": 5, "disagree": 0, "too_close_to_tell": 1}, "on_each_pair's_order": {"agree": 14, "disagree": 0, "too_close_to_tell": 1}}, "TASK against r²SCAN": {"on_each_member's_sign": {"agree": 5, "disagree": 0, "too_close_to_tell": 1}, "on_each_pair's_order": {"agree": 14, "disagree": 0, "too_close_to_tell": 1}, "mean_difference": -0.009, "mean_absolute_difference_as_percent_of_the_mean_size": 21.4, "mean_absolute_difference_in_changes_between_members_as_percent_of_their_mean_size": 28.5}, "LAK against r²SCAN": {"on_each_member's_sign": {"agree": 5, "disagree": 0, "too_close_to_tell": 1}, "on_each_pair's_order": {"agree": 14, "disagree": 0, "too_close_to_tell": 1}, "mean_difference": -0.00517, "mean_absolute_difference_as_percent_of_the_mean_size": 13.1, "mean_absolute_difference_in_changes_between_members_as_percent_of_their_mean_size": 19.6}}}, {"quantity": "the Fermi level's depth into the valence band, in eV", "methods_and_checks": ["Plane-wave PAW calculations in VASP 6.6.1 (our patched build) of ordered supercells with the undoped lattice, on r²SCAN's structures (with rVV10 in a layered host), with no spin–orbit coupling. Our own script unfolds their bands onto the host's. The rise of the absorption edge, or of the Fermi level over the valence edge, missed our check: for 10 donors in oxides and GaN, HSE06's was always above the measured one, by a median of 0.24 eV, or 82%, and the meta-GGAs' by 0.23 to 0.29 eV. It had the right order in 39 of the 41 pairs of one lab's samples that differ by over 0.05 eV. Between two shapes of cell, for 120 donors and acceptors in r²SCAN, the dopant's effect on the Fermi level differed by a median of 0.006 eV (2% of its depth), and for one in ten by over 0.04 eV (9%). Its effect on the mass differed by under 4% of the mass for nine in ten."], "members": [{"member": "N", "r²SCAN": 0.074, "TASK": 0.075, "LAK": 0.074}, {"member": "P", "r²SCAN": 0.077, "TASK": 0.078, "LAK": 0.077}, {"member": "As", "r²SCAN": 0.075, "TASK": 0.074, "LAK": 0.074}], "agreement": {"margin": 0.03, "all methods": {"on_each_member's_sign": {"agree": 3, "disagree": 0}, "on_each_pair's_order": {"agree": 0, "disagree": 0, "too_close_to_tell": 3}}, "TASK against r²SCAN": {"on_each_member's_sign": {"agree": 3, "disagree": 0}, "on_each_pair's_order": {"agree": 0, "disagree": 0, "too_close_to_tell": 3}, "mean_difference": 0.000333, "mean_absolute_difference_as_percent_of_the_mean_size": 1.3, "mean_absolute_difference_in_changes_between_members_as_percent_of_their_mean_size": null}, "LAK against r²SCAN": {"on_each_member's_sign": {"agree": 3, "disagree": 0}, "on_each_pair's_order": {"agree": 0, "disagree": 0, "too_close_to_tell": 3}, "mean_difference": -0.000333, "mean_absolute_difference_as_percent_of_the_mean_size": 0.4, "mean_absolute_difference_in_changes_between_members_as_percent_of_their_mean_size": null}}}, {"quantity": "the holes' optical mass, in free electron masses", "methods_and_checks": ["Plane-wave PAW calculations in VASP 6.6.1 (our patched build) of ordered supercells with the undoped lattice, on r²SCAN's structures (with rVV10 in a layered host), with no spin–orbit coupling. Our own script unfolds their bands onto the host's. The masses missed our check against measured plasma energies: for 10 pairs of host and dopant, HSE06's median error was 32%, and the meta-GGAs' 19 to 34%. In HSE06, Mo in In₂O₃ got no mass, and counts as a miss. P in Ge was within 1%, Sn in In₂O₃ about 10% too light, C in GaAs 45% too heavy, and Nb in SrTiO₃ 65% too light. Two labs' masses for Al in ZnO themselves differ by a factor of 1.8. Between two shapes of cell, for 120 donors and acceptors in r²SCAN, the dopant's effect on the Fermi level differed by a median of 0.006 eV (2% of its depth), and for one in ten by over 0.04 eV (9%). Its effect on the mass differed by under 4% of the mass for nine in ten."], "members": [{"member": "N", "r²SCAN": 0.613, "TASK": 0.62, "LAK": 0.618}, {"member": "P", "r²SCAN": 0.609, "TASK": 0.618, "LAK": 0.614}, {"member": "As", "r²SCAN": 0.627, "TASK": 0.644, "LAK": 0.636}], "agreement": {"margin": 0.05, "all methods": {"on_each_member's_sign": {"agree": 3, "disagree": 0}, "on_each_pair's_order": {"agree": 0, "disagree": 0, "too_close_to_tell": 3}}, "TASK against r²SCAN": {"on_each_member's_sign": {"agree": 3, "disagree": 0}, "on_each_pair's_order": {"agree": 0, "disagree": 0, "too_close_to_tell": 3}, "mean_difference": 0.011, "mean_absolute_difference_as_percent_of_the_mean_size": 1.8, "mean_absolute_difference_in_changes_between_members_as_percent_of_their_mean_size": null}, "LAK against r²SCAN": {"on_each_member's_sign": {"agree": 3, "disagree": 0}, "on_each_pair's_order": {"agree": 0, "disagree": 0, "too_close_to_tell": 3}, "mean_difference": 0.00633, "mean_absolute_difference_as_percent_of_the_mean_size": 1.0, "mean_absolute_difference_in_changes_between_members_as_percent_of_their_mean_size": null}}}, {"quantity": "the holes' optical mass over that of the undoped host's rigid bands with as many, less one, in %", "methods_and_checks": ["Plane-wave PAW calculations in VASP 6.6.1 (our patched build) of ordered supercells with the undoped lattice, on r²SCAN's structures (with rVV10 in a layered host), with no spin–orbit coupling. Our own script unfolds their bands onto the host's. Between two shapes of cell, for 120 donors and acceptors in r²SCAN, the dopant's effect on the Fermi level differed by a median of 0.006 eV (2% of its depth), and for one in ten by over 0.04 eV (9%). Its effect on the mass differed by under 4% of the mass for nine in ten."], "members": [{"member": "N", "r²SCAN": 4.0, "TASK": 5.0, "LAK": 5.0}, {"member": "P", "r²SCAN": 4.0, "TASK": 4.0, "LAK": 4.0}, {"member": "As", "r²SCAN": 7.0, "TASK": 9.0, "LAK": 8.0}], "agreement": {"margin": 8.0, "all methods": {"on_each_member's_sign": {"agree": 0, "disagree": 0, "too_close_to_tell": 3}, "on_each_pair's_order": {"agree": 0, "disagree": 0, "too_close_to_tell": 3}}, "TASK against r²SCAN": {"on_each_member's_sign": {"agree": 0, "disagree": 0, "too_close_to_tell": 3}, "on_each_pair's_order": {"agree": 0, "disagree": 0, "too_close_to_tell": 3}, "mean_difference": 1.0, "mean_absolute_difference_as_percent_of_the_mean_size": null, "mean_absolute_difference_in_changes_between_members_as_percent_of_their_mean_size": null}, "LAK against r²SCAN": {"on_each_member's_sign": {"agree": 0, "disagree": 0, "too_close_to_tell": 3}, "on_each_pair's_order": {"agree": 0, "disagree": 0, "too_close_to_tell": 3}, "mean_difference": 0.667, "mean_absolute_difference_as_percent_of_the_mean_size": null, "mean_absolute_difference_in_changes_between_members_as_percent_of_their_mean_size": null}}}, {"quantity": "the rise of the vertical absorption edge with holes, at the undoped lattice, in eV", "methods_and_checks": ["Plane-wave PAW calculations in VASP 6.6.1 (our patched build) of ordered supercells with the undoped lattice, on r²SCAN's structures (with rVV10 in a layered host), with no spin–orbit coupling. Our own script unfolds their bands onto the host's. None of these functionals has the carriers' dynamical screening, which narrows a real doped crystal's gap, and only the hybrid has part of their exchange. The rise of the absorption edge, or of the Fermi level over the valence edge, missed our check: for 10 donors in oxides and GaN, HSE06's was always above the measured one, by a median of 0.24 eV, or 82%, and the meta-GGAs' by 0.23 to 0.29 eV. It had the right order in 39 of the 41 pairs of one lab's samples that differ by over 0.05 eV."], "members": [{"member": "N", "r²SCAN": 0.02, "TASK": -0.013, "LAK": 0.006}, {"member": "P", "r²SCAN": 0.124, "TASK": 0.117, "LAK": 0.123}, {"member": "As", "r²SCAN": 0.101, "TASK": 0.088, "LAK": 0.098}], "agreement": {"margin": 0.03, "all methods": {"on_each_member's_sign": {"agree": 2, "disagree": 0, "too_close_to_tell": 1}, "on_each_pair's_order": {"agree": 2, "disagree": 0, "too_close_to_tell": 1}}, "TASK against r²SCAN": {"on_each_member's_sign": {"agree": 2, "disagree": 0, "too_close_to_tell": 1}, "on_each_pair's_order": {"agree": 2, "disagree": 0, "too_close_to_tell": 1}, "mean_difference": -0.0177, "mean_absolute_difference_as_percent_of_the_mean_size": 21.6, "mean_absolute_difference_in_changes_between_members_as_percent_of_their_mean_size": 25.0}, "LAK against r²SCAN": {"on_each_member's_sign": {"agree": 2, "disagree": 0, "too_close_to_tell": 1}, "on_each_pair's_order": {"agree": 2, "disagree": 0, "too_close_to_tell": 1}, "mean_difference": -0.006, "mean_absolute_difference_as_percent_of_the_mean_size": 7.3, "mean_absolute_difference_in_changes_between_members_as_percent_of_their_mean_size": 12.5}}}, {"quantity": "the lattice's mean linear strain over the dopants' density, in Å³", "methods_and_checks": ["r²SCAN in VASP 6.6.1 (our patched build): the stress of an ordered supercell, relaxed at the undoped lattice, over the host's stiffness. Against measured lattices, for 17 dopants in Si, Ge, diamond, GaAs, GaSb and two oxides, the median error in the strain over the dopants' density was 0.25 Å³, or 9%, with every sign right, which passed our check. In those oxides, Nb's in SrTiO₃ was 1% too large, and Sn's in In₂O₃ 37% too small. It has no layered host."], "members": [{"member": "N", "r²SCAN": -17.78}, {"member": "P", "r²SCAN": -7.91}, {"member": "Cl", "r²SCAN": 1.89}, {"member": "As", "r²SCAN": -5.53}, {"member": "Br", "r²SCAN": 4.46}, {"member": "Sb", "note": "In r²SCAN, TASK and LAK its carriers are neither clearly free nor clearly bound. In r²SCAN, TASK and LAK a band edge isn't well defined.", "r²SCAN": -0.65}, {"member": "I", "r²SCAN": 7.94}]}, {"quantity": "the scattering potential for holes, in eV Å³", "methods_and_checks": ["Plane-wave PAW calculations in VASP 6.6.1 (our patched build) of ordered supercells with the undoped lattice, on r²SCAN's structures (with rVV10 in a layered host), with no spin–orbit coupling. Our own script unfolds their bands onto the host's. The array folds host states near the valence edge onto each other, and the dopant's self-consistent potential mixes them. The scattering potential is the root-mean-square matrix element between those that first become nearly level, about 0.12 eV from the edge and 0.42 Å⁻¹ apart, times the cell's volume. Where a second band is nearly level at the same wavevector, the mean includes the element with it too, which may be zero by symmetry. In the Born approximation the rate of scattering between them goes as its square. It isn't a mobility, and says nothing of scattering between other states. It's left out where the dopant mixes them strongly with further levels. It hasn't been checked against measurements."], "members": [{"member": "N", "r²SCAN": 9.0, "TASK": 12.0, "LAK": 9.0}, {"member": "P", "r²SCAN": 44.0, "TASK": 45.0, "LAK": 43.0}, {"member": "As", "r²SCAN": 58.0}], "agreement": {"margin": 10.0, "all methods": {"on_each_member's_sign": {"agree": 1, "disagree": 0, "too_close_to_tell": 1}, "on_each_pair's_order": {"agree": 1, "disagree": 0}}, "TASK against r²SCAN": {"on_each_member's_sign": {"agree": 1, "disagree": 0, "too_close_to_tell": 1}, "on_each_pair's_order": {"agree": 1, "disagree": 0}, "mean_difference": 2.0, "mean_absolute_difference_as_percent_of_the_mean_size": 7.5, "mean_absolute_difference_in_changes_between_members_as_percent_of_their_mean_size": 5.7}, "LAK against r²SCAN": {"on_each_member's_sign": {"agree": 1, "disagree": 0, "too_close_to_tell": 1}, "on_each_pair's_order": {"agree": 1, "disagree": 0}, "mean_difference": -0.5, "mean_absolute_difference_as_percent_of_the_mean_size": 1.9, "mean_absolute_difference_in_changes_between_members_as_percent_of_their_mean_size": 2.9}}}, {"quantity": "the Fermi level's depth into the conduction band, in eV", "methods_and_checks": ["Plane-wave PAW calculations in VASP 6.6.1 (our patched build) of ordered supercells with the undoped lattice, on r²SCAN's structures (with rVV10 in a layered host), with no spin–orbit coupling. Our own script unfolds their bands onto the host's. The rise of the absorption edge, or of the Fermi level over the valence edge, missed our check: for 10 donors in oxides and GaN, HSE06's was always above the measured one, by a median of 0.24 eV, or 82%, and the meta-GGAs' by 0.23 to 0.29 eV. It had the right order in 39 of the 41 pairs of one lab's samples that differ by over 0.05 eV. Between two shapes of cell, for 120 donors and acceptors in r²SCAN, the dopant's effect on the Fermi level differed by a median of 0.006 eV (2% of its depth), and for one in ten by over 0.04 eV (9%). Its effect on the mass differed by under 4% of the mass for nine in ten."], "members": [{"member": "Cl", "r²SCAN": 0.726, "TASK": 0.624, "LAK": 0.68}, {"member": "Br", "r²SCAN": 0.749, "TASK": 0.641, "LAK": 0.712}, {"member": "I", "r²SCAN": 0.769, "TASK": 0.655, "LAK": 0.737}], "agreement": {"margin": 0.03, "all methods": {"on_each_member's_sign": {"agree": 3, "disagree": 0}, "on_each_pair's_order": {"agree": 1, "disagree": 0, "too_close_to_tell": 2}}, "TASK against r²SCAN": {"on_each_member's_sign": {"agree": 3, "disagree": 0}, "on_each_pair's_order": {"agree": 1, "disagree": 0, "too_close_to_tell": 2}, "mean_difference": -0.108, "mean_absolute_difference_as_percent_of_the_mean_size": 14.4, "mean_absolute_difference_in_changes_between_members_as_percent_of_their_mean_size": null}, "LAK against r²SCAN": {"on_each_member's_sign": {"agree": 3, "disagree": 0}, "on_each_pair's_order": {"agree": 1, "disagree": 0, "too_close_to_tell": 2}, "mean_difference": -0.0383, "mean_absolute_difference_as_percent_of_the_mean_size": 5.1, "mean_absolute_difference_in_changes_between_members_as_percent_of_their_mean_size": null}}}, {"quantity": "the electrons' optical mass, in free electron masses", "methods_and_checks": ["Plane-wave PAW calculations in VASP 6.6.1 (our patched build) of ordered supercells with the undoped lattice, on r²SCAN's structures (with rVV10 in a layered host), with no spin–orbit coupling. Our own script unfolds their bands onto the host's. The masses missed our check against measured plasma energies: for 10 pairs of host and dopant, HSE06's median error was 32%, and the meta-GGAs' 19 to 34%. In HSE06, Mo in In₂O₃ got no mass, and counts as a miss. P in Ge was within 1%, Sn in In₂O₃ about 10% too light, C in GaAs 45% too heavy, and Nb in SrTiO₃ 65% too light. Two labs' masses for Al in ZnO themselves differ by a factor of 1.8. Between two shapes of cell, for 120 donors and acceptors in r²SCAN, the dopant's effect on the Fermi level differed by a median of 0.006 eV (2% of its depth), and for one in ten by over 0.04 eV (9%). Its effect on the mass differed by under 4% of the mass for nine in ten."], "members": [{"member": "Cl", "r²SCAN": 0.29, "TASK": 0.308, "LAK": 0.298}, {"member": "Br", "r²SCAN": 0.282, "TASK": 0.302, "LAK": 0.286}, {"member": "I", "r²SCAN": 0.276, "TASK": 0.299, "LAK": 0.277}], "agreement": {"margin": 0.02, "all methods": {"on_each_member's_sign": {"agree": 3, "disagree": 0}, "on_each_pair's_order": {"agree": 0, "disagree": 0, "too_close_to_tell": 3}}, "TASK against r²SCAN": {"on_each_member's_sign": {"agree": 3, "disagree": 0}, "on_each_pair's_order": {"agree": 0, "disagree": 0, "too_close_to_tell": 3}, "mean_difference": 0.0203, "mean_absolute_difference_as_percent_of_the_mean_size": 7.2, "mean_absolute_difference_in_changes_between_members_as_percent_of_their_mean_size": null}, "LAK against r²SCAN": {"on_each_member's_sign": {"agree": 3, "disagree": 0}, "on_each_pair's_order": {"agree": 0, "disagree": 0, "too_close_to_tell": 3}, "mean_difference": 0.00433, "mean_absolute_difference_as_percent_of_the_mean_size": 1.5, "mean_absolute_difference_in_changes_between_members_as_percent_of_their_mean_size": null}}}, {"quantity": "the electrons' optical mass over that of the undoped host's rigid bands with as many, less one, in %", "methods_and_checks": ["Plane-wave PAW calculations in VASP 6.6.1 (our patched build) of ordered supercells with the undoped lattice, on r²SCAN's structures (with rVV10 in a layered host), with no spin–orbit coupling. Our own script unfolds their bands onto the host's. Between two shapes of cell, for 120 donors and acceptors in r²SCAN, the dopant's effect on the Fermi level differed by a median of 0.006 eV (2% of its depth), and for one in ten by over 0.04 eV (9%). Its effect on the mass differed by under 4% of the mass for nine in ten."], "members": [{"member": "Cl", "r²SCAN": 6.0, "TASK": 4.0, "LAK": 9.0}, {"member": "Br", "r²SCAN": 3.0, "TASK": 2.0, "LAK": 4.0}, {"member": "I", "r²SCAN": 1.0, "TASK": 1.0, "LAK": 1.0}], "agreement": {"margin": 8.0, "all methods": {"on_each_member's_sign": {"agree": 0, "disagree": 0, "too_close_to_tell": 3}, "on_each_pair's_order": {"agree": 0, "disagree": 0, "too_close_to_tell": 3}}, "TASK against r²SCAN": {"on_each_member's_sign": {"agree": 0, "disagree": 0, "too_close_to_tell": 3}, "on_each_pair's_order": {"agree": 0, "disagree": 0, "too_close_to_tell": 3}, "mean_difference": -1.0, "mean_absolute_difference_as_percent_of_the_mean_size": null, "mean_absolute_difference_in_changes_between_members_as_percent_of_their_mean_size": null}, "LAK against r²SCAN": {"on_each_member's_sign": {"agree": 0, "disagree": 0, "too_close_to_tell": 3}, "on_each_pair's_order": {"agree": 0, "disagree": 0, "too_close_to_tell": 3}, "mean_difference": 1.33, "mean_absolute_difference_as_percent_of_the_mean_size": null, "mean_absolute_difference_in_changes_between_members_as_percent_of_their_mean_size": null}}}, {"quantity": "the rise of the vertical absorption edge with electrons, at the undoped lattice, in eV", "methods_and_checks": ["Plane-wave PAW calculations in VASP 6.6.1 (our patched build) of ordered supercells with the undoped lattice, on r²SCAN's structures (with rVV10 in a layered host), with no spin–orbit coupling. Our own script unfolds their bands onto the host's. None of these functionals has the carriers' dynamical screening, which narrows a real doped crystal's gap, and only the hybrid has part of their exchange. The rise of the absorption edge, or of the Fermi level over the valence edge, missed our check: for 10 donors in oxides and GaN, HSE06's was always above the measured one, by a median of 0.24 eV, or 82%, and the meta-GGAs' by 0.23 to 0.29 eV. It had the right order in 39 of the 41 pairs of one lab's samples that differ by over 0.05 eV."], "members": [{"member": "Cl", "r²SCAN": 0.723, "TASK": 0.621, "LAK": 0.665}, {"member": "Br", "r²SCAN": 0.767, "TASK": 0.656, "LAK": 0.723}, {"member": "I", "r²SCAN": 0.816, "TASK": 0.697, "LAK": 0.784}], "agreement": {"margin": 0.03, "all methods": {"on_each_member's_sign": {"agree": 3, "disagree": 0}, "on_each_pair's_order": {"agree": 3, "disagree": 0}}, "TASK against r²SCAN": {"on_each_member's_sign": {"agree": 3, "disagree": 0}, "on_each_pair's_order": {"agree": 3, "disagree": 0}, "mean_difference": -0.111, "mean_absolute_difference_as_percent_of_the_mean_size": 14.4, "mean_absolute_difference_in_changes_between_members_as_percent_of_their_mean_size": 18.3}, "LAK against r²SCAN": {"on_each_member's_sign": {"agree": 3, "disagree": 0}, "on_each_pair's_order": {"agree": 3, "disagree": 0}, "mean_difference": -0.0447, "mean_absolute_difference_as_percent_of_the_mean_size": 5.8, "mean_absolute_difference_in_changes_between_members_as_percent_of_their_mean_size": 28.0}}}, {"quantity": "the scattering potential for electrons, in eV Å³", "methods_and_checks": ["Plane-wave PAW calculations in VASP 6.6.1 (our patched build) of ordered supercells with the undoped lattice, on r²SCAN's structures (with rVV10 in a layered host), with no spin–orbit coupling. Our own script unfolds their bands onto the host's. The array folds host states near the conduction edge onto each other, and the dopant's self-consistent potential mixes them. The scattering potential is the root-mean-square matrix element between those that first become nearly level, about 0.82 eV from the edge and 0.42 Å⁻¹ apart, times the cell's volume. Where a second band is nearly level at the same wavevector, the mean includes the element with it too, which may be zero by symmetry. In the Born approximation the rate of scattering between them goes as its square. It isn't a mobility, and says nothing of scattering between other states. It's left out where the dopant mixes them strongly with further levels. It hasn't been checked against measurements."], "members": [{"member": "Cl", "r²SCAN": 260.0, "TASK": 230.0}, {"member": "Br", "r²SCAN": 180.0, "TASK": 160.0, "LAK": 210.0}, {"member": "I", "r²SCAN": 68.0, "TASK": 71.0, "LAK": 76.0}], "agreement": {"margin": 10.0, "all methods": {"on_each_member's_sign": {"agree": 3, "disagree": 0}, "on_each_pair's_order": {"agree": 3, "disagree": 0}}, "TASK against r²SCAN": {"on_each_member's_sign": {"agree": 3, "disagree": 0}, "on_each_pair's_order": {"agree": 3, "disagree": 0}, "mean_difference": -15.7, "mean_absolute_difference_as_percent_of_the_mean_size": 10.4, "mean_absolute_difference_in_changes_between_members_as_percent_of_their_mean_size": 17.2}, "LAK against r²SCAN": {"on_each_member's_sign": {"agree": 2, "disagree": 0}, "on_each_pair's_order": {"agree": 1, "disagree": 0}, "mean_difference": 19.0, "mean_absolute_difference_as_percent_of_the_mean_size": 15.3, "mean_absolute_difference_in_changes_between_members_as_percent_of_their_mean_size": 19.6}}}]}